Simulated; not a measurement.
{"step": "HCOOH* → CHOH* + O*", "covered_by": "N(CH3)2*, 5 in the cell, or 4.5 a nm²", "face": "Mo(110)", "about": "Part of a network of reactions for the thermal atomic layer deposition of Mo on itself. The slab was cut from the crystal at rev-vdW-DF2's lattice (a = 3.149 Å), and is 6.7 Å thick, with its lowest 50% of atoms held. In rev-vdW-DF2's tests of this slab with Cl, CO and an adatom, a finer k-mesh than the energies' moved an energy of adsorption by up to 0.03 eV (1.5%), a wider cell (where the site was the same) by 0.02 eV (0.8%), and more held layers by 0.02 eV (0.9%), where the percentages are of those energies' mean size. ", "method": "Plane-wave PAW DFT in our DFT code. rev-vdW-DF2 made the structures and vibrations, from starts that learned potentials proposed, and r²SCAN+rVV10, optB88-vdW and RPBE are single points on those structures. optB88-vdW is close kin to rev-vdW-DF2, so their agreement shows little. RPBE has no dispersion, so it binds large fragments too weakly, to the slab and to each other. A star marks what is adsorbed. Energies are electronic, with no zero-point energy unless they say so. PET-MAD ran with D3 dispersion. The slab is Mo64, with its lowest 32 atoms held, in a cell of 1.12 nm² by 25 Å, with a dipole correction. Its k-mesh is 2×2 shifted for structures and 3×3 for energies, which are extrapolated from a Gaussian smearing of 0.2 eV. Each energy had a search for lower electronic states. rev-vdW-DF2's also tested for a magnet, and the other methods have spin only where it found one. In a bond or a structure the slab's atoms are marked (s) and the layer's (l), and z is from the slab's highest atom under the layer alone. Atoms count as bonded within 1.22 times the sum of their covalent radii plus 0.1 Å, and hollows of different stacking aren't told apart. Wavenumbers are with the slab held still, so by the reduced mass the stretch of a bond to one of its atoms is too low, by up to about half where that atom is much the lighter. The layer is held still too, so the stretch of a heavy atom's bond to one of its light atoms can be several times too low. The layer's copies are spectators, and whatever the equation names is added to them. Every structure has that same count, which stay whole on the slab but are arranged anew, and its energy is taken against the layer alone, as its own search arranged it, which needn't be the lowest way. What is added can squeeze the spectators into the rest of a small cell, which can cost more than on a wide face at this coverage. Only a metal atom that is added, bare or in a complex, may bond to spectators, and not if one of its ligands is their like. Any other bond to one counts as another species, and so as another step. Whether such a layer would form, or last at a process's temperature, isn't tested here. Each reactant and product is at its lowest found, in a cell of its own with the whole layer.", "the_layer_alone_in_rev-vdW-DF2": {"copies_by_their_bonds": {"N to 2 Mo": 3, "H to 1 Mo; N to 2 Mo": 2}}, "search": "The learned potential PET-MAD began 18 scans and 40 guesses with the bonds half made, tried tops in 64 further arrangements of the spectators, and refined the lowest. DFT tried 2 of its lowest paths, and a lower one may exist. Moves between sites, of the spectators too, are taken to be faster than the step.", "known_errors": ["Against 15 barriers of small molecules on Ru, Rh, Ir and NiAl, derived from measurements (three are those of functionals that match molecular beams, one of them RPBE), the mean absolute error was 0.41 eV (46% of the mean size) in rev-vdW-DF2, 0.50 (55%) in r²SCAN+rVV10, 0.35 (39%) in optB88-vdW and 0.16 (18%) in RPBE. On average rev-vdW-DF2 put the 7 from the gas 0.56 eV (77%) too low, the 5 splittings on the surface 0.29 eV (31%) too low and the 3 recombinations 0.28 eV (22%) too high. In rev-vdW-DF2, 29 differences between them of over 0.2 eV (0.87 on average) were 58% off, and 86% had the right sign. So rev-vdW-DF2 missed our pass mark (0.2 eV and 25%, with differences under 50% off and 85% right in sign). RPBE met it. Trends between faces are barely tested. No measured case had a halogen, a precursor or a large ligand, or was on Mo or a silicide.", "That check is of clean faces. Among spectators only two values were checked, water's binding among O on Ru and CO's barrier to burning among O on Rh (with 0.44 of a layer, against the measured 0.5), and the mean absolute error was 0.18 eV (20% of the mean size) in rev-vdW-DF2, 0.33 (37%) in r²SCAN+rVV10, 0.18 (21%) in optB88-vdW and 0.27 (30%) in RPBE. These are too few for a pass.", "A lower arrangement may exist. A fragment that is no step's reactant has seldom had such a start.", "Of 161 random states and tops on covered faces, a search twice as long from another seed found one lower by over 0.1 eV for 29 (18%), by 1.12 eV at most, and only a higher one for 25. It found one for 1 of the 2 that had none.", "In 14 random cases with no spin in the narrower cells, VASP's r²SCAN+rVV10 gave the saddles' heights over their two ends within 0.008 eV of this program's on average (1.0% of their mean size), and 0.04 eV at worst."], "outcome": "The top is a saddle that was converged on DFT's forces, with a negative curvature along its mode. DFT relaxations from its two sides gave the structures before and after it. Those could stop at 0.05 eV/Å, so either may be a shelf and no true minimum.", "top_above_the_reactants_eV": {"covered": {"r²SCAN+rVV10": 0.33, "optB88-vdW": 0.32, "RPBE": 0.33}, "clean": {"rev-vdW-DF2": 0.38, "r²SCAN+rVV10": 0.4, "optB88-vdW": 0.36, "RPBE": 0.39}}, "top_above_the_free_molecule_eV": {"covered": {"r²SCAN+rVV10": -0.87, "optB88-vdW": -0.76, "signs": "differ, but only by RPBE's"}, "clean": {"rev-vdW-DF2": -1.31, "r²SCAN+rVV10": -1.54, "optB88-vdW": -1.36, "RPBE": -0.28}}, "top_above_the_products_eV": {"covered": {"r²SCAN+rVV10": 1.95, "optB88-vdW": 1.72, "RPBE": 1.63}, "clean": {"rev-vdW-DF2": 1.51, "r²SCAN+rVV10": 1.61, "optB88-vdW": 1.46, "RPBE": 1.51}}, "reaction_energy_eV": {"covered": {"rev-vdW-DF2": -1.48, "r²SCAN+rVV10": -1.61, "optB88-vdW": -1.4, "RPBE": -1.3, "range": "0.31 eV, 21% of their mean size (0.21 eV without RPBE)", "signs": "agree"}, "clean": {"rev-vdW-DF2": -1.13, "r²SCAN+rVV10": -1.21, "optB88-vdW": -1.1, "RPBE": -1.12}}, "rise_of_the_top_from_the_clean_face_eV": {"optB88-vdW": 0.61, "RPBE": 0.96, "signs": "agree"}, "rates": {"about": "By transition-state theory, at kT/h over the highest in free energy of the top and the two sides, with no tunnelling, diffusion or count of equivalent paths. Where two fragments meet, a constant is per site, and is to be multiplied by both coverages. The adsorbate's atoms vibrate harmonically on a rigid slab, with imaginary modes and those under 50 cm⁻¹ raised to that, which understates the entropy of what is loosely bound. They leave out the layer's own vibrations and the entropy of its arrangements.", "°C": [200, 300, 400], "forward": {"rev-vdW-DF2_zero_point_change_to_the_top_eV": -0.03, "rev-vdW-DF2_prefactor_over_the_top_at_300_°C_per_s": "6.9e+12", "log10_rate_constant_per_s": {"rev-vdW-DF2": [9.8, 10.3, 10.7], "r²SCAN+rVV10": [9.6, 10.2, 10.6], "optB88-vdW": [9.7, 10.3, 10.7], "RPBE": [9.5, 10.1, 10.6], "range": [0.3, 0.2, 0.1], "range_without_RPBE": [0.2, 0.1, 0.1]}}, "backward": {"rev-vdW-DF2_zero_point_change_to_the_top_eV": 0.04, "rev-vdW-DF2_prefactor_over_the_top_at_300_°C_per_s": "1.2e+13", "log10_rate_constant_per_s": {"rev-vdW-DF2": [-6.5, -3.1, -0.7], "r²SCAN+rVV10": [-8.1, -4.4, -1.8], "optB88-vdW": [-5.7, -2.4, -0.1], "RPBE": [-4.8, -1.6, 0.6], "range": [3.3, 2.8, 2.4], "range_without_RPBE": [2.4, 2.0, 1.7]}}, "from_the_gas": {"about": "Of an ideal gas that is trapped at every collision, and then either leaves or takes this step, on 15 sites a nm². It assumes a free way to where the path begins, which may be a ready hole in the layer, so the real chance may be orders of magnitude lower.", "collisions_per_site_and_s_at_10_Pa": [12000.0, 11000.0, 10000.0], "log10_chance_per_collision_if_the_way_in_is_free": {"rev-vdW-DF2": [0.0, 0.0, -0.2], "r²SCAN+rVV10": [0.0, 0.0, 0.0], "optB88-vdW": [0.0, 0.0, 0.0], "RPBE": [-11.8, -10.5, -9.5], "range": [11.8, 10.5, 9.5], "range_without_RPBE": [0.0, 0.0, 0.2]}}}, "in_rev-vdW-DF2": {"apart": {"HCOOH*": "O to 3 Mo; C to 1 Mo", "CHOH*": "C to 3 Mo; H to 1 Mo", "O*": "O to 3 Mo"}, "along_the_path": {"before": {"eV_against_the_top_on_the_structures_mesh": -0.07, "parting_O1–C2_Å": 1.49, "bonded": "O to 3 Mo; C to 1 Mo"}, "top": {"eV_against_the_top_on_the_structures_mesh": 0.0, "parting_O1–C2_Å": 1.76, "bonded": "O to 3 Mo; C to 1 Mo"}, "after": {"eV_against_the_top_on_the_structures_mesh": -1.41, "parting_O1–C2_Å": 2.73, "bonded": "O to 3 Mo; C to 3 Mo; H to 1 Mo"}}, "at_the_top": {"bonds_to_the_slab_Å": {"O1–Mo(s)": [2.09, 2.12, 2.17], "C2–Mo(s)": [2.12]}, "own_bonds_Å": {"O1–C2": 1.76, "C2–H3": 1.1, "C2–O4": 1.36, "O4–H5": 0.98}, "bader_charge_e": -1.08, "bader_charges_e": {"O1": -1.01, "C2": 0.46, "H3": 0.03, "O4": -1.09, "H5": 0.54}, "work_function_eV": {"the_layer_alone": 3.07, "with_it": 3.22}, "wavenumbers_cm-1": "272i 79 148 235 309 397 439 512 613 1010 1104 1170 1358 2946 3441", "to_the_nearest_spectators_Å": ["H5–H(l) 1.97", "O1–H(l) 2.21", "H5–H(l) 2.64"]}}, "notes": ["In RPBE the reactant lies above the free molecule at this structure, so barriers and rates from that state mean little there."], "doubts": ["The barrier to getting through the layer from the gas has no estimate here, and may be what limits this step.", "Some of these results are doubtful; see the notes after them."], "notes_on_the_results": {"doubts": ["In rev-vdW-DF2 1 of 5 starts of CHOH* on the clean face didn't stay as they were. The lowest of those became COH* + H*, 0.67 eV below the given state, which may be short-lived."]}, "run_times": ["a search for a fragment's layers with the learned potential PET-MAD (136 atoms): 2,316 s on 16 vCPUs (AMD EPYC).", "anneals by molecular dynamics, and relaxations with a learned potential, and not DFT (109 atoms): 113 s on one shared H100.", "relaxations with a learned potential, and not DFT (109 atoms): 2 s on one shared H100.", "rev-vdW-DF2 relaxation of a slab in our DFT code, 5 runs (109 atoms): 74 to 328 s each on 16 vCPUs (AMD EPYC, Intel Xeon).", "rev-vdW-DF2 single point on a slab in our DFT code, with a search for lower electronic states, 3 runs (109 to 114 atoms): 50 to 668 s each on 16 vCPUs (AMD EPYC, Intel Xeon).", "a search for a fragment's poses with the learned potential PET-MAD (69 atoms): 295 s on 16 vCPUs (AMD EPYC).", "a search for a step's saddles with the learned potential PET-MAD, 2 runs (69 to 114 atoms): 1,169 to 1,270 s each on 16 vCPUs (AMD EPYC).", "a search for a fragment's poses among spectators with the learned potential PET-MAD (114 atoms): 765 s on 16 vCPUs (Intel Xeon).", "rev-vdW-DF2 search for a saddle and its ends in our DFT code, with the learned potential PET-MAD choosing the steps (114 atoms): 4,769 s on 16 vCPUs (Intel Xeon).", "r²SCAN+rVV10 single point on a slab in our DFT code, with a search for lower electronic states, 2 runs (109 to 114 atoms): 133 to 141 s each on 16 vCPUs (AMD EPYC).", "optB88-vdW single point on a slab in our DFT code, with a search for lower electronic states, 2 runs (109 to 114 atoms): 53 to 111 s each on 16 vCPUs (AMD EPYC, Intel Xeon).", "RPBE single point on a slab in our DFT code, with a search for lower electronic states, 2 runs (109 to 114 atoms): 42 to 45 s each on 16 vCPUs (AMD EPYC).", "rev-vdW-DF2 force constants of an adsorbate by finite differences in our DFT code (114 atoms): 646 s on 16 vCPUs (Intel Xeon)."]}